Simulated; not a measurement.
{"formula": "Ba5Ru2O9(O2)", "space_group": "C2/c", "property": "effective masses", "method": {"name": "r²SCAN without spin–orbit coupling or phonons, as the bare bands' conductivity masses, averaged over each edge's carriers at 300 K", "program": "The DFT code and BoltzTraP2 26.3.1", "known_error": "We have no test on magnets or on bands as narrow as its electrons' and holes', whose masses depend strongly on the functional, and whose real carriers often hop as small polarons."}, "notes": ["A carrier's mass is the harmonic mean over directions.", "The distance to the next band is the least at one k-point, among the states within 0.1 eV of the edge.", "The masses are averaged over magnetic domains.", "The moments are held in their order, which a real crystal may have lost at 300 K. Another order, even of nearly the same energy, can halve or double a heavy mass.", "Values are capped at 50 mₑ. A heavier mass is only rough, and the interpolation's noise can make it far too light.", "The remaining notes are on the crystal's structure and ground state.", "r²SCAN can choose the wrong magnetic order, or give one to a crystal that really has none."], "caution": "Some of these results are doubtful; see the notes after them.", "values": {"electron_mass_mₑ": 5.9, "electron_masses_by_direction_mₑ": {"along b": 2.7, "along a": 7.7, "normal to the ab plane": "over 50"}, "electron_density_of_states_mass_mₑ": 8.0, "effective_density_of_conduction_states_at_300_K_per_cm3": 5.7e+20, "distance_to_the_next_conduction_band_of_its_spin_eV": 0.0, "hole_mass_mₑ": 15, "hole_masses_by_direction_mₑ": {"along b": 7.5, "at 4° from a": 19, "at 4° from the normal to the ab plane": "over 50"}, "hole_density_of_states_mass_mₑ": 7.6, "effective_density_of_valence_states_at_300_K_per_cm3": 5.3e+20, "distance_to_the_next_valence_band_of_its_spin_eV": 0.0}, "structure": {"cell": {"a": 5.982, "b": 10.311, "c": 18.093, "beta": 91}, "sites": [["Ba", "4e", 0, 0.1645, 0.25], ["Ba", "8f", -0.001, 0.4995, 0.3613], ["Ba", "8f", 0.0061, 0.165, 0.4833], ["Ru", "8f", 0.0051, 0.1677, 0.6739], ["O", "4e", 0, 0.6837, 0.25], ["O", "8f", 0.0091, 0.011, 0.6206], ["O", "8f", 0.1073, 0.4637, 0.5001], ["O", "8f", 0.2209, 0.2435, 0.8872], ["O", "8f", 0.2214, 0.0955, 0.7526], ["O", "8f", 0.2413, 0.2445, 0.6219]], "relaxed_in": "r²SCAN", "starting_structure": "a calculated one from the Alexandria database"}, "ground_state": {"method": "r²SCAN", "program": "dft", "energy_above_hull_meV_per_atom": 0, "magnetic_order": "antiferromagnetic"}, "notes_on_the_results": {"notes": ["Electrons: 2.69 mₑ along b, 7.67 along a and 150 normal to the ab plane, with a harmonic mean of 5.89. Their density-of-states mass, with all bands and valleys, is 8.04 mₑ. At the edge's own wavevector, the next band of its spin lies 0.01 eV higher. Among the states within 0.1 eV of the edge, that vertical distance falls to zero.", "Holes: 7.47 mₑ along b, 18.8 at 4° from a and 120 at 4° from the normal to the ab plane, with a harmonic mean of 15.3. Their density-of-states mass, with all bands and valleys, is 7.65 mₑ. At the edge's own wavevector, the next band of its spin lies 0.06 eV lower. Among the states within 0.1 eV of the edge, that vertical distance falls to zero.", "HSE06 puts a band edge in another valley, so the masses may differ from these.", "The gap of these bands, 1.46 eV, is well under HSE06's, 2.72, so their edges may be other states than the real ones, or have other shapes.", "The magnetic cell is twice as large as the crystal's primitive cell. That folds the bands, so the next band can be the same one, brought from another wavevector.", "The remaining notes are on the crystal's structure and ground state.", "Against the structure on which the magnetic orders were first compared, the lowest one's relaxation strains the crystal by up to 1.6% and shifts atoms by up to 0.11 Å.", "Without a U, the gap in r²SCAN of a compound with moments on an open d shell can be several times too narrow.", "The ground state leaves out spin–orbit coupling, which is strong on Ru, and can change or remove the moments, and with them the order and any gap."]}, "run_times": {"this_property": ["r²SCAN single point with band energies, 10 runs (72 atoms, 32 k-points, spin-polarised): from 57 s (bands at 1 k-point) to 6.5 min (bands at 160 k-points) on 16 vCPUs (AMD EPYC), summing to 46 min.", "BoltzTraP2, band interpolation and Boltzmann transport (72 atoms, 56 bands, 453 irreducible k-points): 8 s on 4 vCPUs (Intel Xeon).", "Together these used 12 vCPU-hours."]}}